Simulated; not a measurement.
{"formula": "Ga4GeSb2Te", "space_group": "I-42m", "property": "effective masses", "method": {"name": "r²SCAN+rVV10 without spin–orbit coupling or phonons, as the bare bands' conductivity masses, averaged over each edge's carriers at 300 K", "program": "The DFT code and BoltzTraP2 26.3.1", "known_error": "In our tests against HSE06 with spin–orbit coupling, r²SCAN's mean masses were 8% off for the electrons of 12 semiconductors and 13% off for the holes of nine, which were mostly too light."}, "notes": ["A carrier's mass is the harmonic mean over directions.", "The distance to the next band is the least at one k-point, among the states within 0.1 eV of the edge.", "Spin–orbit coupling on its heavy atoms can change the masses markedly.", "Spin–orbit coupling splits a degenerate valence top, and can make the holes' density-of-states mass lighter.", "The remaining notes are on the crystal's structure and ground state.", "The ground state's two gaps alone don't show whether spin–orbit coupling has inverted the bands.", "Without spin–orbit coupling, a narrow gap in r²SCAN+rVV10 of a compound of Sb, Te, Hg or Tl can be too wide as well as too narrow.", "With spin–orbit coupling a gap in r²SCAN+rVV10 is usually too narrow, unless the bands are inverted, so it needn't be nearer the real one than the gap without."], "structure": {"cell": {"a": 6.023, "c": 12.047}, "sites": [["Ga", "8i", 0.228, 0.228, 0.1222], ["Ge", "2a", 0, 0, 0], ["Sb", "4d", 0, 0.5, 0.25], ["Te", "2b", 0, 0, 0.5]], "relaxed_in": "r²SCAN+rVV10", "starting_structure": "a calculated one, made by putting other elements into a structure from the Materials Project or the Crystallography Open Database and relaxing it with the learned potential PET-OMat"}, "values": {"electron_mass_mₑ": 0.13, "electron_masses_by_direction_mₑ": {"in the ab plane": 0.12, "along c": 0.14}, "electron_density_of_states_mass_mₑ": 0.21, "effective_density_of_conduction_states_at_300_K_per_cm3": 2.3e+18, "conduction_bottom_at": "Γ", "distance_to_the_next_conduction_band_eV": 0.45, "hole_mass_mₑ": 0.29, "hole_masses_by_direction_mₑ": {"in the ab plane": 0.28, "along c": 0.31}, "hole_density_of_states_mass_mₑ": 0.76, "effective_density_of_valence_states_at_300_K_per_cm3": 1.7e+19, "valence_top_at": "Γ", "distance_to_the_next_valence_band_eV": 0.0}, "ground_state": {"method": "r²SCAN+rVV10", "program": "dft", "energy_above_hull_meV_per_atom": 5, "magnetic_order": "none"}, "notes_on_the_results": {"notes": ["Two bands meet at the valence top."]}, "run_times": {"this_property": ["r²SCAN+rVV10 single point with band energies, 2 runs (8 atoms, 5×5×5 k-mesh): 15 s (bands at 30 k-points) and 23 s (bands at 1 k-point) on 4 vCPUs (AMD EPYC).", "r²SCAN+rVV10 single point with band energies, 5 runs (8 atoms, 5×5×5 k-mesh): from 23 s (bands at 255 k-points) to 29 s (bands at 139 k-points) on 16 vCPUs (AMD EPYC), summing to 2.2 min.", "BoltzTraP2, band interpolation and Boltzmann transport (8 atoms, 5 bands, 640 irreducible k-points): 17 s on 4 vCPUs (AMD EPYC).", "Together these used 39 vCPU-minutes."]}}